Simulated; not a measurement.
{"formula": "Cs2SrNiF6", "space_group": "Fm-3m", "property": "relaxed structure and formation energy", "method": {"name": "r²SCAN+U (U = 2.4 eV on Ni)", "program": "dft", "known_error": "On oxides and halides with a U in our tests, it missed measured formation enthalpies by 0.03 eV per atom and volumes by 1% on average. Its competing phases and elements may have used any of our builds. Put on one zero, their energies agreed within 0.13 meV per atom in nine of ten, but about one magnetic run in fifty ended in another state."}, "notes": ["A learned potential took the relaxation's first steps, and DFT finished it. No distortion of lower symmetry was looked for, except any that an order of spins or orbitals brings, so the crystal may be unstable against one.", "The hull is built from a list of measured and predicted phases of these elements, in the same method. Most of those were relaxed by a learned potential and then loosely by DFT, which in a few left the potential's cell as it was.", "The energies of the metals with a U, and of O₂, F₂ and Cl₂, each have a shift that is fitted to measured formation enthalpies.", "In our tests on fluorides of Cr and Co, the method favoured the metal's higher valence by about 0.2 eV per metal atom, which bears on the energy above the hull.", "The formation energy is relative to bcc Cs, fcc Sr (ferromagnetic in r²SCAN, unlike the real metal; the moments lower that metal by about 8 meV per Sr atom), Ni's fitted energy and F₂'s fitted energy.", "Our list of phases has no other structure of this formula, so none was compared.", "Its gap is called direct or indirect in the zone of the magnetic cell, which is twice as large as the crystal's primitive cell and folds its bands.", "In our tests on five chlorides and bromides, the gap in r²SCAN with a U was up to 1.5 eV too narrow. We have tested no fluoride, whose gap may be several eV too narrow.", "r²SCAN+U can choose the wrong magnetic order, or give one to a crystal that really has none."], "caution": "Some of these results are doubtful; see the notes after them.", "values": {"formation_energy_eV_per_atom": -3.167, "energy_above_hull_meV_per_atom": 12, "band_gap_eV": 5.54, "gap_is_direct": true, "least_direct_gap_eV": 5.54, "density_g_per_cm3": 4.98, "volume_Å3_per_atom": 17.55, "magnetic_order": "antiferromagnetic", "kind_of_order_is_decided_in_this_method": false, "net_moment_μB_per_formula_unit": 0.0, "dimensions_of_bonding": 3, "is_polar": false, "nearest_neighbours_Å": {"Ni–F": 2.04, "Sr–F": 2.41, "Cs–F": 3.15}, "neighbours": {"Cs": "12 F at 3.15 Å [CsF₁₂ cuboctahedron]", "Sr": "6 F at 2.41 Å [SrF₆ octahedron]", "Ni": "6 F at 2.04 Å [NiF₆ octahedron]", "F": "1 Ni at 2.04 Å, 1 Sr at 2.41 Å and 4 Cs at 3.15 Å"}, "shortest_distances_of_other_pairs_Å": {"Cs–Sr": 3.85, "Cs–Ni": 3.85}, "lowest_mixture_of_other_formulas": [{"formula": "Cs7Ni4F15", "space_group": "P2_1/c", "share_of_atoms": 0.65, "formation_energy_eV_per_atom": -2.707, "structure_is_from": "the Materials Project"}, {"formula": "SrF2", "space_group": "Fm-3m", "share_of_atoms": 0.3, "formation_energy_eV_per_atom": -4.254, "structure_is_from": "the Materials Project"}, {"formula": "CsF", "space_group": "Fm-3m", "share_of_atoms": 0.05, "formation_energy_eV_per_atom": -2.867, "structure_is_from": "the Materials Project"}], "energy_above_that_mixture_meV_per_atom": 12}, "structure": {"cell": {"a": 8.887}, "sites": [["Cs", "8c", 0.25, 0.25, 0.25], ["Sr", "4a", 0, 0, 0], ["Ni", "4b", 0.5, 0.5, 0.5], ["F", "24e", 0.2707, 0, 0]], "relaxed_in": "r²SCAN+U (U = 2.4 eV on Ni)", "before_relaxation": {"source": "a calculated one from the Alexandria database", "space_group": "Fm-3m", "cell": {"a": 8.998}, "sites": [["Cs", "8c", 0.25, 0.25, 0.25], ["Sr", "4a", 0, 0, 0], ["Ni", "4b", 0.5, 0.5, 0.5], ["F", "24e", 0.27, 0, 0]]}}, "notes_on_the_results": {"notes": ["The lowest orders that were compared lie within 1 meV per magnetic atom of each other, so in this method the crystal would order only below about 10 K, if at all, unless other pairs of spins couple more strongly.", "Through its 6 F, Sr shares corners with 6 Ni. Through its 6 F, Ni shares corners with 6 Sr. That count leaves out Cs.", "The magnetic order is undecided, since the lowest states are too close to rank with confidence.", "The gap depends on the order: in r²SCAN+U and on the same k-points, another state, with a net moment of 2.0 μB per formula unit, has a gap that is 0.09 eV narrower.", "Occupations of the d shells' natural orbitals, out of 1 for each spin, with U = 2.4 eV on Ni: Ni, majority 1.00 × 5 and minority 1.00 × 3, 0.10 × 2."]}, "run_times": {"relaxation_and_ground_state": ["The learned potential PET-OMat, first guess at the structure, which DFT may not use (10 atoms): 8 s on 4 vCPUs (Intel Xeon).", "r²SCAN+U single point, 6 runs: from 7 s (10 atoms, 4×4×4 k-mesh, light settings) to 19 s (20 atoms, 32 k-points, spin-polarised, light settings) on 4 vCPUs (Intel Xeon), summing to 81 s.", "r²SCAN+U single point (20 atoms, 108 k-points, spin-polarised): 14 s on 16 vCPUs (Intel Xeon).", "r²SCAN+U relaxation (10 atoms, 4×4×4 k-mesh, spin-polarised, 4 steps): 15 s on 4 vCPUs (Intel Xeon).", "r²SCAN+U single point with band energies, 2 runs (20 atoms, 108 k-points, spin-polarised): 20 s (bands at 40 k-points) and 21 s (bands at 33 k-points) on 16 vCPUs (Intel Xeon).", "Together these used 22 vCPU-minutes."]}}